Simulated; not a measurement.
{"formula": "TiCuAu", "space_group": "I4mm", "property": "magnetic moments under pressure", "method": {"name": "r²SCAN, from cells of slightly less and more volume with the shape and atoms relaxed, at 0 K", "program": "dft", "known_error": "In our tests of r²SCAN on three strongly magnetic metals, the net moment's fall with pressure was within 12% of the measured one in two of them, but three times too small in YFe₂, and in 29 crystals whose d ln m/d ln V was 1 or more, another meta-GGA found no magnetic order in half, and typically differed by a factor of two in the rest."}, "notes": ["The values leave out spin–orbit coupling.", "The remaining notes are on the crystal's structure and ground state.", "r²SCAN can give a metal moments that are too large, or that the real one lacks, and can choose the wrong order."], "caution": "Some of these results are doubtful; see the notes after them.", "structure": {"cell": {"a": 3.29, "c": 8.341}, "sites": [["Ti", "2a", 0, 0, 0], ["Cu", "2a", 0, 0, 0.3389], ["Au", "2a", 0, 0, 0.6751]], "relaxed_in": "r²SCAN", "starting_structure": "a calculated one from the Alexandria database"}, "values": {"log_moment_slope_with_log_volume": 1.6, "hydrostatic_bulk_modulus_GPa": 157}, "ground_state": {"method": "r²SCAN", "program": "dft", "energy_above_hull_meV_per_atom": 0, "magnetic_order": "antiferromagnetic"}, "notes_on_the_results": {"notes": ["With 2% less and more volume (steps of 0.02 in ln V), and the shape and atoms relaxed, in the same magnetic order, the pressure changes by +3.30 and −2.99 GPa, which is a bulk modulus of 157 GPa. Each 1% of volume changes a by 0.36% and c by 0.27%.", "The integral of the spin density's size, which is 0.29 μB per atom, changes by −3.10% when squeezed and by +3.31% when stretched, so d ln m/d ln V is 1.60.", "Its elastic constants didn't settle whether the structure is mechanically stable, and these results are for it with its symmetry kept."]}, "run_times": {"this_property": ["r²SCAN relaxation in a fixed cell, 5 runs (6 atoms, 968 k-points, spin-polarised): from 9 s (1 step) to 16 s (4 steps) on 16 vCPUs (AMD EPYC), summing to 69 s."]}}